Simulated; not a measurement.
{"formula": "LiNbCoGa", "space_group": "F-43m", "property": "relaxed structure and formation energy", "method": {"name": "r²SCAN", "program": "dft", "known_error": "On alloys and other crystals with few anions or none in our tests, it missed measured formation enthalpies by 0.05 eV per atom and volumes by 1.5% on average. Its competing phases and elements may have used any of our builds. Put on one zero, their energies agreed within 0.13 meV per atom in nine of ten, but about one magnetic run in fifty ended in another state."}, "notes": ["A learned potential took the relaxation's first steps, and DFT finished it. No distortion of lower symmetry was looked for, except any that an order of spins or orbitals brings, so the crystal may be unstable against one.", "The hull is built from a list of measured and predicted phases of these elements, in the same method. Most of those were relaxed by a learned potential and then loosely by DFT, which in a few left the potential's cell as it was.", "In our tests the cohesive energies of 22 transition metals missed by 0.4 eV per atom on average, and a compound carries its elements' errors in proportion.", "Our list of phases has no other structure of this formula, so none was compared.", "r²SCAN puts the magnetic metals Cr, Fe and Co too low in energy beside many of their compounds, so one that has been made can seem unstable, most of all where that element is among its competing phases. In our tests, the formation energies of CoSb, Co₂P, Zr₂Co, HfCo₂, FeGe, FeSi and Cr₃Si lay about 0.1 to 0.2 eV per atom above measured ones, but those of Pt's alloys with Cr or Fe (CrPt₃, FePt, FePt₃ and Fe₃Pt) lay about as far below.", "In an intermetallic compound, boride, carbide or silicide of a transition metal, the gap in r²SCAN can be too wide as well as too narrow."], "values": {"formation_energy_eV_per_atom": -0.307, "energy_above_hull_meV_per_atom": 0, "cohesive_energy_eV_per_atom": 4.2, "band_gap_eV": 1.05, "gap_is_direct": false, "least_direct_gap_eV": 1.37, "density_g_per_cm3": 7.45, "volume_Å3_per_atom": 12.73, "magnetic_order": "none", "dimensions_of_bonding": 3, "is_polar": false, "nearest_neighbours_Å": {"Li–Ga": 2.55, "Li–Nb": 2.55, "Nb–Co": 2.55}, "neighbours": {"Li": "4 Nb at 2.55 Å, 4 Ga at 2.55 Å and 6 Co at 2.94 Å", "Nb": "4 Co at 2.55 Å, 4 Li at 2.55 Å and 6 Ga at 2.94 Å", "Co": "4 Nb at 2.55 Å, 4 Ga at 2.55 Å and 6 Li at 2.94 Å", "Ga": "4 Li at 2.55 Å, 4 Co at 2.55 Å and 6 Nb at 2.94 Å"}, "lowest_mixture_of_other_formulas": [{"formula": "Co2NbGa", "space_group": "Fm-3m", "share_of_atoms": 0.5, "formation_energy_eV_per_atom": -0.344, "structure_is_from": "the Materials Project"}, {"formula": "Nb3Ga2", "space_group": "P4/mbm", "share_of_atoms": 0.208, "formation_energy_eV_per_atom": -0.449, "structure_is_from": "the Materials Project"}, {"formula": "Li", "share_of_atoms": 0.167}, {"formula": "Li2Ga", "space_group": "Cmcm", "share_of_atoms": 0.125, "formation_energy_eV_per_atom": -0.323, "structure_is_from": "the Materials Project"}], "energy_above_that_mixture_meV_per_atom": -1}, "structure": {"cell": {"a": 5.884}, "sites": [["Li", "4a", 0, 0, 0], ["Nb", "4c", 0.25, 0.25, 0.25], ["Co", "4b", 0.5, 0.5, 0.5], ["Ga", "4d", 0.75, 0.75, 0.75]], "relaxed_in": "r²SCAN", "before_relaxation": {"source": "a calculated one from the Alexandria database", "space_group": "F-43m", "cell": {"a": 5.94}, "sites": [["Li", "4a", 0, 0, 0], ["Nb", "4c", 0.25, 0.25, 0.25], ["Co", "4b", 0.5, 0.5, 0.5], ["Ga", "4d", 0.75, 0.75, 0.75]]}}, "notes_on_the_results": {"notes": ["The formation energy is relative to bcc Li, bcc Nb, ferromagnetic fcc Co (lower in r²SCAN than its usual form) and α-Ga.", "No moments survive from a start with parallel spins.", "The band gap is indirect, from W to X. The least direct gap lies at a point near k = (1, 0.37, 0). Here k is in the reciprocal axes of the conventional cell."]}, "run_times": {"relaxation_and_ground_state": ["The learned potential PET-OMat, first guess at the structure, which DFT may not use (4 atoms): 10 s on 4 vCPUs (AMD EPYC).", "r²SCAN single point, 2 runs (4 atoms): 8 s (9×9×9 k-mesh) and 10 s (6×6×6 k-mesh, spin-polarised) on 4 vCPUs (Intel Xeon).", "r²SCAN relaxation (4 atoms, 6×6×6 k-mesh, 5 steps): 9 s on 4 vCPUs (Intel Xeon).", "r²SCAN single point with band energies, 5 runs (4 atoms, 6×6×6 k-mesh): from 5 s to 9 s (both of those: bands at 14 k-points) on 4 vCPUs (Intel Xeon), summing to 33 s.", "Together these used 4.7 vCPU-minutes."]}}